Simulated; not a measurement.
{"formula": "BiICl4", "space_group": "C2/c", "property": "refractive index and optical absorption", "method": {"name": "r²SCAN+rVV10 by independent particles, moved to HSE06's gap, without excitons, local fields, phonons or spin–orbit coupling", "program": "dft", "known_error": "In our tests on 54 crystals with direct gaps over 1.2 eV, it missed the refractive index measured below the gap by 3% on average, while Abbe numbers were about a quarter too high, and absorption near the edge was often only half the measured."}, "notes": ["Local fields would lower the index and the absorption most for light polarised perpendicular to its layers. In our tests on four layered semiconductors, that index less the one within the layers was 0.2 to 0.6 too high, so a large birefringence may be half the real one, and a small one many times too small or of the wrong sign. If p, d or f levels of Bi and I form a band edge, spin–orbit coupling mixes them, which can brighten a weak or forbidden transition, though not one that parity forbids, and can shrink the spread between polarisations.", "The onsets share the error of HSE06's gap. In our tests on 56 compounds of Tl, Pb or Bi, HSE06 without spin–orbit coupling missed the measured gap by 0.5 eV on average, and was usually too wide.", "Coordinates of k are in the reciprocal axes of the conventional cell.", "The remaining notes are on the crystal's structure and ground state.", "The gap of a halide in r²SCAN+rVV10 is typically 25 to 35% too narrow, by our tests.", "With spin–orbit coupling a gap in r²SCAN+rVV10 is usually too narrow, so it needn't be nearer the real one than the gap without."], "caution": "Some of these results are doubtful; see the notes after them.", "structure": {"cell": {"a": 5.983, "b": 19.847, "c": 6.654, "beta": 92.77}, "sites": [["Bi", "4e", 0, 0.0621, 0.25], ["I", "4e", 0, 0.6653, 0.25], ["Cl", "8f", 0.2544, 0.0319, 0.5969], ["Cl", "8f", 0.1699, 0.1616, -0.0109]], "relaxed_in": "r²SCAN+rVV10", "starting_structure": "a calculated one from the Alexandria database"}, "values": {"refractive_index_at_long_wavelengths": 2.11, "electronic_permittivity": 4.47, "refractive_index_at_589_nm": 2.22, "refractive_index_at_589_nm_by_polarisation": {"at 40° from c": 2.04, "along b": 2.05, "at 42° from a": 2.54}, "birefringence_at_long_wavelengths": 0.423, "birefringence_at_589_nm": 0.502, "abbe_number": 13, "onset_of_direct_absorption_at_1_per_μm_eV": 3.36, "onset_above_band_gap_eV": 0.2, "onset_of_direct_absorption_at_10_per_μm_eV": 3.67, "direct_absorption_at_589_nm_per_μm": 0, "efficiency_of_an_ideal_solar_cell_0.5_μm_thick_by_direct_absorption_percent": 1.9}, "ground_state": {"method": "r²SCAN+rVV10", "program": "dft", "energy_above_hull_meV_per_atom": 56, "magnetic_order": "none"}, "notes_on_the_results": {"notes": ["Every transition is moved up by 0.64 eV, which makes the least direct gap 3.27 eV, as in HSE06. The band gap in HSE06 is 3.16 eV, and without phonons nothing is absorbed between the two.", "The transition across r²SCAN+rVV10's least direct gap, at a point near k = (0.42, 0.96, 0.05), is weak: its Kane energy 2|p|²/m is 0.04 eV, as a mean over polarisations. The first transition at that point whose mean Kane energy is 1 eV or more lies 1.30 eV higher.", "Some polarisation reaches 1 per μm at 3.28 eV, and at 3.47 eV all of them do, a spread of 0.18 eV. The first polarisation lies along b and the last along c, 90° apart. In between, the strongest absorption falls back to 1.7 per μm, at 3.38 eV.", "Up to 10 eV, the mean ε₂, smoothed by 0.1 eV, has peaks of 8.8 at 4.9 eV and 7.6 at 5.9 eV.", "Sunlight (AM1.5G) offers 1.2 mA/cm² above the band gap of 3.16 eV, of which a film 500 nm thick on a mirror, with no reflection at its front, absorbs 0.7 by direct transitions. With only the radiative loss of a perfect absorber with that gap, a film's efficiency would be 1.9%.", "Spin–orbit coupling, which is left out, narrows the least direct gap by 0.76 eV, and may move the onsets by as much. The Abbe number would be lower, with the edge so near to blue light. A solar cell's efficiency could be far from this one.", "The remaining notes are on the crystal's structure and ground state.", "The crystal's relaxation moved far from the starting structure."]}, "run_times": {"this_property": ["HSE06 single point with band energies (12 atoms, 36 k-points, bands at 8 k-points): 30 s on 16 vCPUs (Intel Xeon).", "r²SCAN+rVV10 single point with independent-particle optics (12 atoms, 48 k-points, 12-point k-mesh for the optics, 129 bands, k·p interpolation between the k-points): 2.1 min on 4 vCPUs (Intel Xeon).", "r²SCAN+rVV10 single point with independent-particle optics (12 atoms, 48 k-points, 1 k-point for the optics, 29 empty bands): 81 s on 4 vCPUs (Intel Xeon).", "Together these used 22 vCPU-minutes."]}}